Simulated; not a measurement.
{"film": "amorphous Ga–Zn oxide (Ga:Zn = 1:2)", "defect": "one H in an oxygen vacancy", "method": "Plane-wave PAW DFT in VASP 6.6.1, with the potentials In_d, Ga_d_GW, Zn, O and H, at 450 eV, in a periodic amorphous cell of about 72 metal atoms, made self-consistent at the one k-point (¼, ¼, ¼). Each run begins with a rough one in PBEsol, which in a charged cell gives a BRMIX warning, as it starts from neutral atoms. Every run is a single point at a structure that r²SCAN relaxed in our DFT code, in a cell that a learned potential had quenched. A defect's structure is a minimum from a search about one site. It needn't be the lowest there, nor its charge the stable one. The cell has one defect for about 100 O, and a uniform background cancels any charge. Its O are matched to the perfect film's by the least movement, which also names any vacant site, and a distance from the defect is from the nearest of that site and its H. r²SCAN and LAK are meta-GGAs, and HSE06 is a screened hybrid. A hyperfine coupling, as ESR or ENDOR sees it, is between the cell's one unpaired electron and a nucleus, with the atoms at rest, scalar relativity and no spin–orbit coupling. It has an isotropic (Fermi contact) part and a dipolar one, and its principal values include both. The core's polarisation is included for O, and left out for the metals. The nuclear g-factors are 5.586 for ¹H, −0.758 for ¹⁷O, 1.231 for ¹¹⁵In, 1.344 for ⁶⁹Ga and 0.350 for ⁶⁷Zn, from PySCF's table. An atom's spin is that within its own sphere, so the atoms' spins add up to less than one, and H's small sphere holds only about 37% of a neutral H atom's. The spread is the share of the atoms over which the spin lies, by the participation ratio of their spins' sizes. The pattern's standard deviation is that in field of all the ESR lines together, resolved splittings included, from the couplings of all the cell's In, Ga and H, taken as those isotopes, over all directions, at a g of 2 and in a much greater field. It isn't one line's width, and where one nucleus gives most of it, ESR may see separate lines. In, Ga and Zn count as bonded to O within 2.65, 2.35 and 2.5 Å, and to H within 2.45, 2.2 and 2.25, and H to O within 1.3.", "film's_making": "The film is modelled by 7 cubic, periodic and stoichiometric cells of 156 atoms, with no surface and no hydrogen of their own. A learned potential cooled each from a melt, at 30 K/ps from 1,900 to 700 K, at no pressure. Most compositions were cooled more slowly, but those like this one then tend to crystallise. 1 more of this film's cells was dropped for beginning to crystallise. r²SCAN relaxed the cells to zero pressure, though a cube keeps a shear stress of about 1 GPa, and aged them: it put a vacancy (neutral, and +2) or a proton at each O, or a hydride beside each metal atom, relaxed, undid that and relaxed again, and kept any form that was over 0.04 eV lower with no O–O or metal–metal bond. A wider search can still find lower ones. A sputtered or ALD film isn't made so, and its structure may differ.", "known_errors": "Such a form is almost never the stable one, and many sites have none. Of about 2,100, 99% lay over the mean of the two neighbouring charges in HSE06, and a neutral H atom by 1.7 to 3.2 eV. In eight small radicals in r²SCAN, each element's largest principal values were on average within 3% of those of PySCF with all electrons. In another, whose spin lies in a p orbital of O, r²SCAN's isotropic part there was 50% too large, and HSE06's 4%. At a Zn with spin in its d shell, the core's term that is left out can exceed the isotropic coupling. In six defects' cells in r²SCAN, four k-points moved the largest isotropic coupling by at most 3%, though in three the gap closed, so a larger cell, which wasn't tried, might not hold the electron so. LAK's and HSE06's values are at r²SCAN's structure, and would differ at their own. No second code has repeated a film.", "lab_check": "Against the largest principal values at ten nuclei, of interstitial Zn in ZnSe, H in CaF₂, muonium in MgO and the radicals ZnH, GaO and InO, HSE06's median miss was 5%, with eight within 30%, which passes our bars of 15% and three quarters. r²SCAN's was 5%, and LAK's 6%. But the only Ga and In among them, in GaO and InO, were 46 and 68% too small in HSE06, 30 and 44% in r²SCAN, and 10 and 12% in LAK. We found no measured coupling of a vacancy, or in a film.", "series": "Hyperfine couplings: single H atoms in oxygen vacancies in amorphous Ga–Zn oxide (Ga:Zn = 1:2)", "cell": {"name": "cell 2, site 108", "atoms_with_no_defect": "Ga24 Zn48 O84", "side_Å": 12.45, "film's_density_g/cm³": 5.14}, "charge": "0", "hydrogen_is": "H on metal", "metals_about_the_vacant_site_in_the_perfect_film": "Ga2Zn2", "electrons": "one more than O²⁻, OH⁻, H⁻ and H₂ need", "spin's_spread": {"r²SCAN": 0.048, "LAK": 0.048, "HSE06": 0.041}, "atom_with_the_most_spin_in_its_sphere": {"r²SCAN": "Ga 19", "LAK": "Ga 19", "HSE06": "Ga 19"}, "nuclei,_which_are_any_H_and_the_atoms_with_the_most_spin_or_contact_density": [{"nucleus": "¹H of atom 155", "neighbours_(and_how_many_O_each_metal_has)": "Ga at 1.55 Å (3 O); nearest O at 2.74 and 2.85 Å", "spin_in_s,_p_and_d": {"r²SCAN": "0.002 0.000 0.000", "LAK": "0.002 0.000 0.000", "HSE06": "0.001 0.000 0.000"}, "isotropic_coupling_MHz": {"r²SCAN": 6.3, "LAK": 6.5, "HSE06": 5.5}, "principal_values_MHz": {"r²SCAN": [4.5, 5.1, 9.3], "LAK": [4.7, 5.3, 9.5], "HSE06": [3.5, 4.1, 8.8]}}, {"nucleus": "⁶⁹Ga of atom 19", "neighbours": "O at 1.83, 1.85 and 1.88 Å; nearest metal Zn at 2.68 Å", "from_the_defect_Å": 3.48, "in_the_perfect_film": "O at 1.82, 1.83, 1.85 and 1.86 Å; nearest metal Zn at 2.91 Å", "moved_from_there_Å": 0.29, "spin_in_s,_p_and_d": {"r²SCAN": "0.075 0.102 0.012", "LAK": "0.078 0.103 0.011", "HSE06": "0.082 0.111 0.014"}, "isotropic_coupling_MHz": {"r²SCAN": 1427, "LAK": 1479, "HSE06": 1528}, "principal_values_MHz": {"r²SCAN": [1357, 1358, 1565], "LAK": [1404, 1405, 1627], "HSE06": [1453, 1455, 1677]}}, {"nucleus": "⁶⁷Zn of atom 68", "neighbours": "O at 2.01, 2.01 and 2.13 Å; nearest metal Ga at 2.68 Å", "from_the_defect_Å": 3.33, "in_the_perfect_film": "O at 1.91, 1.99, 2.01 and 2.10 Å; nearest metal Zn at 2.82 Å", "moved_from_there_Å": 0.97, "spin_in_s,_p_and_d": {"r²SCAN": "0.057 0.050 0.013", "LAK": "0.058 0.053 0.010", "HSE06": "0.061 0.053 0.011"}, "isotropic_coupling_MHz": {"r²SCAN": 254, "LAK": 248, "HSE06": 264}, "principal_values_MHz": {"r²SCAN": [242, 246, 274], "LAK": [236, 239, 269], "HSE06": [252, 255, 284]}}, {"nucleus": "¹⁷O of atom 135", "neighbours_(and_how_many_O_each_metal_has)": "Zn at 1.91 Å (4 O), Zn at 2.01 Å (3 O), Zn at 2.05 Å (4 O), Zn at 2.19 Å (4 O)", "from_the_defect_Å": 3.65, "in_the_perfect_film": "Ga at 1.83 Å (4 O), Zn at 1.91 Å (4 O), Zn at 2.01 Å (4 O)", "moved_from_there_Å": 1.76, "spin_in_s,_p_and_d": {"r²SCAN": "0.005 0.072 0.000", "LAK": "0.005 0.071 0.000", "HSE06": "0.006 0.066 0.000"}, "isotropic_coupling_MHz": {"r²SCAN": -45.0, "LAK": -47.8, "HSE06": -44.3}, "principal_values_MHz": {"r²SCAN": [-31.2, -31.2, -72.4], "LAK": [-35.1, -35.3, -73.0], "HSE06": [-31.3, -31.5, -70.1]}}, {"nucleus": "¹⁷O of atom 111", "neighbours_(and_how_many_O_each_metal_has)": "Ga at 1.85 Å (3 O), Ga at 1.85 Å (4 O), Zn at 2.02 Å (4 O)", "from_the_defect_Å": 5.17, "in_the_perfect_film": "Ga at 1.85 Å (4 O), Ga at 1.86 Å (4 O), Zn at 2.05 Å (4 O)", "moved_from_there_Å": 0.24, "spin_in_s,_p_and_d": {"r²SCAN": "0.004 0.058 0.000", "LAK": "0.004 0.060 0.000", "HSE06": "0.004 0.055 0.000"}, "isotropic_coupling_MHz": {"r²SCAN": -32.8, "LAK": -35.2, "HSE06": -32.4}, "principal_values_MHz": {"r²SCAN": [-20.9, -21.2, -56.4], "LAK": [-23.5, -24.0, -58.1], "HSE06": [-20.8, -20.9, -55.4]}}, {"nucleus": "⁶⁷Zn of atom 59", "neighbours": "O at 1.90, 1.91, 2.04 and 2.06 Å; nearest metal Zn at 2.65 Å", "from_the_defect_Å": 3.97, "in_the_perfect_film": "O at 1.94, 1.96, 1.97 and 1.98 Å; nearest metal Zn at 2.82 Å", "moved_from_there_Å": 0.31, "spin_in_s,_p_and_d": {"r²SCAN": "0.001 0.001 0.002", "LAK": "0.001 0.001 0.002", "HSE06": "0.001 0.001 0.001"}, "isotropic_coupling_MHz": {"r²SCAN": 6.6, "LAK": 5.7, "HSE06": 6.0}, "principal_values_MHz": {"r²SCAN": [5.8, 6.1, 7.9], "LAK": [5.0, 5.1, 6.9], "HSE06": [5.4, 5.5, 7.1]}}, {"nucleus": "⁶⁷Zn of atom 44", "neighbours": "O at 1.91, 1.93, 2.05 and 2.08 Å; nearest metal Zn at 2.92 Å", "from_the_defect_Å": 4.96, "in_the_perfect_film": "O at 1.93, 1.99, 2.02 and 2.20 Å; nearest metal Ga at 2.91 Å", "moved_from_there_Å": 0.57, "spin_in_s,_p_and_d": {"r²SCAN": "-0.002 -0.002 0.002", "LAK": "-0.002 -0.003 0.002", "HSE06": "-0.002 -0.002 0.002"}, "isotropic_coupling_MHz": {"r²SCAN": -8.7, "LAK": -9.0, "HSE06": -7.7}, "principal_values_MHz": {"r²SCAN": [-8.2, -8.7, -9.2], "LAK": [-8.4, -8.9, -9.5], "HSE06": [-7.1, -7.7, -8.1]}}], "ESR_pattern's_standard_deviation_mT": {"whole": {"r²SCAN": 57.1, "LAK": 59.2, "HSE06": 61.2}, "without_the_nucleus_that_adds_most": {"r²SCAN": 0.3, "LAK": 0.4, "HSE06": 0.2}}, "run_times": ["r²SCAN single point with spin, and hyperfine couplings, in VASP (156 atoms): 1,270 s on 16 vCPUs (AMD EPYC).", "LAK single point with spin, and hyperfine couplings, in VASP (156 atoms): 1,784 s on 16 vCPUs (AMD EPYC).", "HSE06 single point with spin, and hyperfine couplings, in VASP (156 atoms): 4,235 s on 32 vCPUs (AMD EPYC)."]}